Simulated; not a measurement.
{"formula": "GaPSe3S", "space_group": "P1", "property": "piezoelectric response", "method": {"name": "r²SCAN+rVV10, from the Berry phases and stresses of strained cells, the Born charges and the vibrations at Γ, at 0 K, with the response to a field in r²SCAN", "program": "dft", "known_error": "In our tests of r²SCAN on three crystals like wurtzite, d₃₃ was 2 to 20% from the measured one, and a soft crystal's coefficients, or those whose electrons' and atoms' parts largely cancel, can be much further off."}, "notes": ["The coefficients are the independent ones of one domain, in Voigt's notation, with x along a and y in the plane of a and b. e is for a held strain, and d for a free crystal. Both change sign in the inverted crystal.", "The remaining notes are on the crystal's structure and ground state.", "The gap in r²SCAN+rVV10 is typically 20 to 30% too narrow, by our tests."], "structure": {"cell": {"a": 5.661, "b": 5.732, "c": 6.074, "alpha": 118.14, "beta": 116.98, "gamma": 89.82}, "sites": [["Ga", "1a", 0, 0, 0], ["P", "1a", 0.2413, 0.7492, 0.5071], ["Se", "1a", 0.3675, 0.405, 0.2536], ["Se", "1a", 0.5888, 0.1162, 0.7542], ["Se", "1a", 0.8767, 0.8496, 0.2528], ["S", "1a", 0.1428, 0.6465, 0.7424]], "relaxed_in": "r²SCAN+rVV10", "starting_structure": "a calculated one from the Open Quantum Materials Database"}, "values": {"largest_longitudinal_e_C_per_m2": 0.1, "largest_longitudinal_d_pC_per_N": 2.2, "largest_shear_d_pC_per_N": 7.2, "size_of_hydrostatic_d_pC_per_N": 2.2, "largest_longitudinal_g_mV_m_per_N": 28.7, "largest_thickness_coupling_k2_percent": 0.2, "largest_shear_thickness_coupling_k2_percent": 0.5, "largest_clamped_film_e31f_C_per_m2": 0.15, "largest_harvesting_figure_GPa": 0.27, "e_C_per_m2": {"e11": -0.06, "e12": -0.05, "e13": -0.03, "e14": -0.05, "e15": 0.07, "e16": -0.02, "e21": 0.03, "e22": -0.02, "e23": 0.01, "e24": 0.01, "e25": -0.08, "e26": 0.0, "e31": -0.05, "e32": 0.09, "e33": 0.04, "e34": -0.02, "e35": -0.04, "e36": 0.1}, "d_pC_per_N": {"d11": -1.8, "d12": -2.1, "d13": 1.8, "d14": -1.6, "d15": 2.1, "d16": -1.2, "d21": 0.4, "d22": -0.6, "d23": 0.2, "d24": 0.2, "d25": -2.4, "d26": 0.1, "d31": -1.8, "d32": 1.2, "d33": 1.3, "d34": -0.7, "d35": -1.7, "d36": 6.3}}, "ground_state": {"method": "r²SCAN+rVV10", "program": "dft", "energy_above_hull_meV_per_atom": 0, "magnetic_order": "none"}, "notes_on_the_results": {"notes": ["Elastic constants, with the atoms free and no field: C₁₁ = 50.6, C₁₂ = 3.5, C₁₃ = 27.4, C₂₂ = 44.1, C₂₃ = 26.0, C₃₃ = 46.5, C₄₄ = 29.7, C₅₅ = 31.1 and C₆₆ = 15.8 GPa, among others.", "The longitudinal e is largest in size along (x, y, z) = (−0.73, 0.10, 0.68), at +0.10 C/m². Of that, +0.23 comes from the electrons with the atoms held, and −0.13 from the atoms' shifts, to which the vibration at 140 cm⁻¹ (56% Se and 30% Ga, by kinetic energy) gives −0.17.", "A plate's most nearly longitudinal thickness vibration has a coupling k² of up to 0.2%, with the plate's normal along (x, y, z) = (−0.82, 0.52, 0.22). Along it, the static permittivity with the cell held is 8.8, and the stiffness against stretching is 51 GPa. A shear thickness vibration's k² is up to 0.5%, with the normal along (x, y, z) = (0.84, −0.52, 0.17). Its motion is along (x, y, z) = (−0.43, −0.09, 0.90), with an e of 0.10 C/m² in size and a stiffness at zero field of 29.0 GPa. The static permittivity along that normal is 8.8.", "In a film that its substrate holds in the plane, the transverse coefficient e₃₁,f, which is the charge on its faces for a stretch in the plane, is up to 0.15 C/m² in size, with the film's normal along (x, y, z) = (0.39, −0.35, 0.85). With that normal, e₃₁,f is −0.15 C/m² for a stretch along (x, y, z) = (0.78, −0.36, −0.51), against +0.06 for one across that. Of the −0.15, +0.30 comes from the electrons with the atoms held, and −0.45 from the atoms' shifts, to which the vibration at 407 cm⁻¹ (80% P and 16% Se, by kinetic energy) gives −0.23. The harvesting figure e₃₁,f²/ε is up to 0.27 GPa, with the normal along (x, y, z) = (0.39, −0.38, 0.84), where the film's relative permittivity is 9.5.", "In size, the largest longitudinal d is 2.2 pC/N, along (x, y, z) = (−0.73, −0.59, 0.34). The largest voltage coefficient g of a plate with electrodes on its faces, which is d over the free crystal's permittivity, both along its normal, is 28.7 mV m/N, along (x, y, z) = (−0.73, −0.61, 0.32). The largest shear coefficient of any cut is 7.2 pC/N in size, with the field along (x, y, z) = (−0.14, 0.16, 0.98), and the shear in the plane normal to the field. The hydrostatic coefficient, which is the polarisation that an equal pressure on all sides gives, is 2.2 pC/N in size."]}, "run_times": {"this_property": ["r²SCAN+rVV10 finite-difference Γ-point phonons with their ground state (6 atoms, 5×5×5 k-mesh): 52 s on 16 vCPUs (AMD EPYC).", "r²SCAN DFPT permittivity and Born charges with their ground state (6 atoms, 5×5×5 k-mesh, further k-points of its own for the field's response): 28 s on 16 vCPUs (AMD EPYC).", "r²SCAN+rVV10 single point with Berry-phase polarisation, 13 runs (6 atoms, 100 k-points): 17 to 20 s each on 4 vCPUs (AMD EPYC), summing to 4.0 min.", "Together these used 37 vCPU-minutes."]}}